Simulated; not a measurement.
{"formula": "CaB12H12", "space_group": "C2/c", "property": "effective masses", "method": {"name": "r²SCAN without spin–orbit coupling or phonons, as the bare bands' conductivity masses, averaged over each edge's carriers at 300 K", "program": "The DFT code and BoltzTraP2 26.3.1", "known_error": "We have no test on bands as narrow as its holes', whose masses depend strongly on the functional, and whose real carriers often hop as small polarons, while in our tests the electrons' masses of 12 semiconductors were 8% off HSE06's."}, "notes": ["A carrier's mass is the harmonic mean over directions.", "The distance to the next band is the least at one k-point, among the states within 0.1 eV of the edge.", "Coordinates of k are in the reciprocal axes of the conventional cell.", "The remaining notes are on the crystal's structure and ground state.", "The gap in r²SCAN is typically 20 to 30% too narrow, by our tests."], "values": {"electron_mass_mₑ": 0.72, "electron_masses_by_direction_mₑ": {"at 3° from c": 0.55, "along b": 0.85, "at 3° from the normal to the bc plane": 0.86}, "electron_density_of_states_mass_mₑ": 0.7, "effective_density_of_conduction_states_at_300_K_per_cm3": 1.5e+19, "conduction_bottom_at": "Γ", "distance_to_the_next_conduction_band_eV": 0.32, "hole_mass_mₑ": 5.6, "hole_masses_by_direction_mₑ": {"at 11° from [101]": 3.8, "at 22° from the normal to the bc plane": 6.3, "along b": 8.6}, "hole_density_of_states_mass_mₑ": 7.8, "effective_density_of_valence_states_at_300_K_per_cm3": 5.5e+20, "valence_top_at": "near k = (0.17, 0, 0.06)", "distance_to_the_next_valence_band_eV": 0.0}, "structure": {"cell": {"a": 6.922, "b": 12.485, "c": 10.693, "beta": 89.4}, "sites": [["Ca", "4e", 0, 0.1703, 0.25], ["B", "8f", 0.0371, 0.163, 0.5934], ["B", "8f", 0.083, 0.0486, 0.6868], ["B", "8f", 0.0837, 0.2783, 0.6863], ["B", "8f", 0.1586, 0.0917, 0.8378], ["B", "8f", 0.1558, 0.2336, 0.8361], ["B", "8f", 0.2307, 0.1629, 0.7005], ["H", "8f", 0.0679, 0.1628, 0.4833], ["H", "8f", 0.148, 0.0309, 0.1388], ["H", "8f", 0.1448, 0.3599, 0.6427], ["H", "8f", 0.1055, 0.3378, 0.3375], ["H", "8f", 0.2347, 0.2155, 0.1012], ["H", "8f", 0.2297, 0.4575, 0.1013]], "relaxed_in": "r²SCAN", "starting_structure": "a measured one from the Crystallography Open Database"}, "ground_state": {"method": "r²SCAN", "program": "dft", "energy_above_hull_meV_per_atom": 0, "magnetic_order": "none"}, "run_times": {"this_property": ["r²SCAN single point with band energies, 6 runs (50 atoms, 24 k-points): from 9 s (bands at 39 k-points) to 31 s (bands at 320 k-points) on 16 vCPUs (AMD EPYC), summing to 2.1 min.", "BoltzTraP2, band interpolation and Boltzmann transport (50 atoms, 15 bands, 530 irreducible k-points): 7 s on 4 vCPUs (AMD EPYC).", "Together these used 35 vCPU-minutes."]}}